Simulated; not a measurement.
{"formula": "CsNaTe", "space_group": "P4/nmm", "property": "Seebeck coefficient against doping and temperature", "of": {"carriers": "holes"}, "method": {"name": "Boltzmann equation at a constant relaxation time, on HSE06's bands with spin–orbit coupling, as our own script fitted them to its levels and r²SCAN's", "program": "The DFT code and BoltzTraP2 26.3.1", "known_error": "In our only tests with gaps over 1 eV in r²SCAN, on three oxides and TiCoSb, whose gaps reach 2.2 eV, it fell short of all 14 measured coefficients, typically by a third. Our checks add no k-points between the lines that a note describes, so a value can occasionally be off by several times what they show, above all where many bands cross near an edge, as in a supercell."}, "notes": ["Each mass is that of one parabolic band with as many holes and the same conductivity or Seebeck coefficient.", "The values without an axis are for grains of all orientations side by side.", "While one sign of carrier conducts, the coefficient depends on how the relaxation time changes with energy, and not on its length. The second set of values has scattering in proportion to the density of states, which in doped crystals missed measurements by more, nearly always falling short, and sometimes had the wrong sign.", "Doping only moves the Fermi level in the static crystal's bands, which is crude at 10²¹ per cm³. Phonon drag and polarons are left out, and whether the crystal can be so doped or so heated isn't calculated.", "The remaining notes are on the crystal's structure and ground state.", "The gap in r²SCAN+rVV10 is typically 20 to 30% too narrow, by our tests.", "With spin–orbit coupling a gap in r²SCAN+rVV10 is usually too narrow, so it needn't be nearer the real one than the gap without."], "caution": "Some of these results are doubtful; see the notes after them.", "values": {"net_doping_per_cm3": [1e+18, 1e+19, 1e+20, 1e+21], "seebeck_coefficient_microvolt_per_K": {"300 K": [487, 292, 117, 42], "600 K": [590, 392, 206, 100], "900 K": [675, 477, 286, 144]}, "seebeck_coefficient_with_scattering_by_density_of_states_microvolt_per_K": {"300 K": [431, 236, 64, -59], "600 K": [520, 322, 131, -20], "900 K": [584, 386, 191, 25]}, "seebeck_coefficient_by_axis_microvolt_per_K": {"a": {"300 K": [488, 293, 119, 43], "600 K": [593, 396, 210, 103], "900 K": [679, 481, 290, 146]}, "c": {"300 K": [474, 278, 94, 1], "600 K": [553, 356, 163, 40], "900 K": [624, 426, 233, 93]}}, "conductivity_over_relaxation_time_1e18_per_ohm_m_s": {"300 K": [0.03, 0.3, 2.6, 8.1], "600 K": [0.02, 0.19, 1.7, 8.5], "900 K": [0.013, 0.13, 1.2, 7.8]}, "conductivity_over_relaxation_time_by_axis_1e18_per_ohm_m_s": {"a": {"300 K": [0.041, 0.41, 3.6, 12], "600 K": [0.027, 0.27, 2.4, 12], "900 K": [0.018, 0.18, 1.6, 11]}, "c": {"300 K": [0.0093, 0.091, 0.72, 0.9], "600 K": [0.005, 0.049, 0.4, 1.1], "900 K": [0.0026, 0.026, 0.23, 1.0]}}, "fermi_level_below_the_valence_band_top_eV": {"300 K": [-0.08, -0.02, 0.06, 0.21], "600 K": [-0.24, -0.12, 0.01, 0.19], "900 K": [-0.43, -0.25, -0.07, 0.15]}, "conductivity_mass_in_electron_masses": {"300 K": [0.92, 0.94, 1.1, 3.5], "600 K": [1.4, 1.4, 1.6, 3.3], "900 K": [2.2, 2.2, 2.4, 3.6]}, "seebeck_mass_in_electron_masses": {"300 K": [0.95, 0.95, 0.94, 1.4], "600 K": [1.1, 1.1, 1.1, 1.8], "900 K": [1.4, 1.4, 1.4, 1.9]}, "highest_power_factor_over_relaxation_time_1e10_W_per_m_K2_s": {"300 K": 3.8, "600 K": 8.6, "900 K": 16}, "doping_at_that_power_factor_per_cm3": {"300 K": 6e+19, "600 K": 1e+21, "900 K": 1e+21}, "seebeck_coefficient_at_that_power_factor_microvolt_per_K": {"300 K": 156, "600 K": 100, "900 K": 144}, "gap_of_these_bands_eV": 2.63}, "structure": {"origin_choice": 2, "cell": {"a": 5.278, "c": 8.508}, "sites": [["Cs", "2c", 0.25, 0.25, 0.3449], ["Na", "2a", 0.75, 0.25, 0], ["Te", "2c", 0.25, 0.25, 0.7998]], "relaxed_in": "r²SCAN+rVV10", "starting_structure": "a calculated one from the Materials Project"}, "ground_state": {"method": "r²SCAN+rVV10", "program": "dft", "energy_above_hull_meV_per_atom": 0, "magnetic_order": "none"}, "notes_on_the_results": {"notes": ["The bands are r²SCAN's, corrected by a fit to HSE06's own levels at 72 k-points. Near the edges the fit misses a point that is left out of it by about 26 meV, on average.", "The bands have a gap of 2.63 eV, against a gap of 2.44 eV in r²SCAN with spin–orbit coupling.", "Within 0.3 eV of their top, the valence bands have maxima at Z (one valley) and at Γ (one valley, 0.24 eV lower). Valleys with a barrier of under 15 meV between them count as one. Where two bands cross, the interpolation can make the crossing look like a valley.", "The sums count the calculated bands' states within 1.2 eV of the band edges, with BoltzTraP2's limit on the Fermi function's argument (fd._FD_XMAX) set to 60. For the second set, our script finds the mean squared velocity at each energy in bins of 0.005 meV, on up to eight randomly shifted k-meshes.", "BoltzTraP2 interpolated the bands from 164 k-points that symmetry leaves distinct, and misses further points near the edges by about 1 meV. The crystal's lattice planes lie up to 8.5 Å apart, so each k-point near a band edge was put on a line of 12 across the zone, at right angles to those planes. As a check, the sums were repeated with lines of half as many, and with a Fourier series that is smoother from one line to the next, each time with other random shifts. That changes the given tables of Seebeck coefficients and conductivities by 2% or less, with a coefficient's size taken as at least 86 μV/K and at most 500.", "The highest power factor is sought among the dopings of 10¹⁷ to 10²¹ per cm³ that give the coefficient the carriers' own sign, and leave the Fermi level within 0.5 eV of the gap. At 600 and 900 K it is still rising at one of those limits.", "The remaining notes are on the crystal's structure and ground state.", "Learned potentials relaxed some other structures of this formula and put them higher, and DFT didn't calculate them, so one may still be lower."]}, "run_times": {"this_property": ["r²SCAN single point, 2 runs (6 atoms): 7 s (36 k-points) and 8 s (150 k-points) on 4 vCPUs (AMD EPYC).", "r²SCAN single point with band energies, 2 runs (6 atoms, 36 k-points): 8 s (bands at 12 k-points) and 12 s (bands at 46 k-points) on 4 vCPUs (AMD EPYC).", "r²SCAN+SOC single point with band energies, 3 runs (6 atoms, 36 k-points): from 8 s (bands at 25 k-points) to 11 s (bands at 39 k-points) on 16 vCPUs (AMD EPYC), summing to 30 s.", "r²SCAN+SOC single point with band energies (6 atoms, 36 k-points, bands at 10 k-points): 14 s on 4 vCPUs (AMD EPYC).", "Gaussian-process model of a hybrid's correction to the bands, 5 runs: 1 to 2 s each on 4 vCPUs, summing to 6 s.", "HSE06+SOC single point with band energies, 4 runs (6 atoms, 32 k-points, light settings): from 56 s (bands at 13 k-points) to 82 s (bands at 15 k-points) on 16 vCPUs (AMD EPYC), summing to 4.6 min.", "r²SCAN+SOC single point with band energies (6 atoms, 36 k-points, bands at 111 k-points): 21 s on 16 vCPUs (Intel Xeon).", "BoltzTraP2, band interpolation and Boltzmann transport, 3 runs (6 atoms, 7 bands): from 9 s (164 irreducible k-points) to 11 s (117 irreducible k-points) on 4 vCPUs (AMD EPYC), summing to 30 s.", "BoltzTraP2, band interpolation and search for valleys (6 atoms, 7 bands, 59 irreducible k-points): 3 s on 4 vCPUs (AMD EPYC).", "Together these used 93 vCPU-minutes."]}}